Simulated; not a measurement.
{"formula": "LiGdSe2", "space_group": "I4_1/amd", "property": "magnetic ground state among collinear orders", "method": {"name": "r²SCAN", "program": "dft", "known_error": "On compounds whose moments are Gd's in our tests, it told rightly whether a magnet has a net moment or is an antiferromagnet in 74 of 88, and gave a net moment to 14 of the 68 antiferromagnets. Its competing phases and elements may have used any of our builds. Put on one zero, their energies agreed within 0.13 meV per atom in nine of ten, but about one magnetic run in fifty ended in another state."}, "notes": ["The moments are spins alone, and a site's is that within a sphere whose radius is about 0.4 of its atom's shortest bond.", "The gap in r²SCAN is typically 20 to 30% too narrow, by our tests."], "caution": "Some of these results are doubtful; see the notes after them.", "values": {"magnetic_order": "antiferromagnetic", "kind_of_order_is_decided_in_this_method": true, "net_moment_μB_per_formula_unit": 0.0, "site_moments_μB": {"Gd": [6.99, -6.99]}, "list_of_orders": [{"order": "the ground state's order (spins opposed in half of the Gd–Gd pairs at 4.09 Å and all at 5.73 Å)", "energy_meV_per_magnetic_atom": -4.0}, {"order": "spins opposed in 3/4 of the Gd–Gd pairs at 4.09 Å and half at 5.73 Å", "energy_meV_per_magnetic_atom": -2.7}, {"order": "spins opposed in 1/4 of the Gd–Gd pairs at 4.09 Å and half at 5.73 Å", "energy_meV_per_magnetic_atom": -2.2}, {"order": "spins opposed in all of the Gd–Gd pairs at 4.09 Å and none at 5.73 Å", "energy_meV_per_magnetic_atom": -0.9}, {"order": "parallel spins", "energy_meV_per_magnetic_atom": 0}]}, "structure": {"origin_choice": 2, "cell": {"a": 5.728, "c": 11.692}, "sites": [["Li", "4a", 0, 0.75, 0.125], ["Gd", "4b", 0, 0.25, 0.375], ["Se", "8e", 0, 0.25, 0.1289]], "relaxed_in": "r²SCAN", "starting_structure": "a calculated one from the Alexandria database"}, "ground_state": {"method": "r²SCAN", "program": "dft", "energy_above_hull_meV_per_atom": 11}, "notes_on_the_results": {"notes": ["By their coarse meshes of k-points, the list's energies can be several meV off.", "The crystal lies 11 meV per atom above another structure of this formula, one from the Materials Project in space group R-3m.", "Spins are opposed in half of the Gd–Gd pairs at 4.09 Å and in all at 5.73 Å. The spins form (110) layers 2.0 Å apart, two up and two down. The pairs that Se bridges at over 140° are Gd–Se–Gd at 5.73 Å (178°), all opposed.", "This is the lowest state found from six collinear starts. The list's distances and energies, per Gd, are from rougher runs with fewer k-points, on the structure relaxed from parallel spins. With the full k-points, and relaxed only where that promised a gain, this state lies 3.9 meV per Gd below parallel spins. Relaxing this order promised next to no gain, so its structure is the one to which the parallel start relaxed. The list leaves out further states, from −0.6 up."]}}